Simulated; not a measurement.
{"film": "amorphous InGaZnO₄ of low density (4.75 g/cm³)", "defect": "one N in place of an O", "series": "N atoms in place of O in amorphous InGaZnO₄ of low density (4.75 g/cm³), from site to site", "method": "Plane-wave PAW DFT in our DFT code, at the one k-point (¼, ¼, ¼) and at the film's own fixed lattice. r²SCAN found the structures, with the middle of a smooth cutoff at 330 eV in the searches and then at 540 eV. HSE06, DD-PBE0 and HISS are single points at those structures, at 510 eV. DD-PBE0 has 1/ε∞ = 0.337 of exact exchange, by the film's calculated ε∞, and HISS is a double range-separated hybrid. An even number of electrons was relaxed without spin, and then tested for a lower magnetic state in r²SCAN, but not in the hybrids. \"HSE06, relaxed\" is no single point, but has each structure converged again in HSE06. At each charge DFT relaxed starting structures about the site. Where a first round of those gave a form of the wanted sort, with an even number of electrons, a learned potential proposed more. The lowest form of that sort was taken, which needn't be the lowest in the cell. Where hops were searched, it then settled, step by step, into any lower minimum that it reaches with its charge kept, either over less than 0.2 eV or, if that minimum is no hop away, by a way no higher than its lowest hop. The film wasn't annealed about it. At −1 it's the ion N³⁻ at the chosen O's site, or within 2.5 Å of it. At 0 that N has one hole, and at +1 it's bonded to a neighbouring O, wherever the two then lie. A lone N with two holes, or one that is bonded to several O, wasn't searched. A single hole counts as trapped if two atoms have at least 0.45 of its spin in r²SCAN, by Hirshfeld's moments. r²SCAN tends to spread a hole, and to distort the film too little about it. It may find none where a hybrid would, and the hybrids' single points may bind one too weakly. That, or a missed form, would make the correlation energy U too low. A formation energy has the Fermi level at the same method's conduction edge, counts N from ½N₂ and O from ½O₂ at rest, and has Kumagai and Oba's correction for a charge's images. A level (q/q′) is the Fermi level at which those charges' lowest forms tie. Unless they say otherwise, levels are counted from the same method's conduction edge in the perfect cell, with its atoms at rest, so a positive one is in the band. The valence edge is that cell's highest filled level, and a level under it means that the holes would rather be in the band. Two charges' forms may lie at different places, and what is calculated from both then includes the energy of that move. The edges are from a 2×2×2 mesh through Γ. Electrons that spread over more than a quarter of the atoms are the band's, and give no value. Atoms' charges and spins, lengths and harmonic wavenumbers are r²SCAN's, the last with all but the defect's own atoms held. A free energy adds the ideal gases, those atoms' modes and an O₂'s spin states, less the chosen O's three modes for each O of the film that those atoms include or replace, and no other change in the film's vibrations or edges. To see whether the glass itself had relaxed, each of r²SCAN's forms was undone and relaxed, which can miss a gain. A form one hop away wasn't, and may include one. It's the end of a hop that was recorded, and others may end lower. In, Ga and Zn count as bonded to O, F or N within 2.65, 2.35 and 2.5 Å, and to Cl within 0.35 more. Two anions are bonded within 2.1 Å, or 2.3 with Cl. A metal's count of O leaves out an added O₂. Its bond to O is broken or made if it passes that length by 0.15 Å on both sides. Coordinates are in Å from the middle of the defect's anions, or from the O that has most of a lone hole, as are a form's distances to the chosen site and to other forms. The film's change leaves out any atom that is added or taken out, with its bonds.", "film's_making": "The film is modelled by 8 cubic, periodic and stoichiometric cells of 168 atoms, with no surface and no hydrogen of their own. A learned potential cooled each from a melt, at 10 K/ps from 1,900 to 700 K, in a swollen box that it then released, which left it less dense, with wider voids. r²SCAN relaxed the cells to zero pressure, though a cube keeps a shear stress of about 1 GPa, and aged them: it put a vacancy (neutral, and +2) or a proton at each O, or a hydride beside each metal atom, relaxed, undid that and relaxed again, and kept any form that was over 0.04 eV lower with no O–O or metal–metal bond. A wider search can still find lower ones. A sputtered or ALD film isn't made so, and its structure may differ.", "known_errors": "At 30 sites of ten such defects in three compositions, r²SCAN's search was repeated with up to twice the starts and other random shakes. Of their 55 forms, 51 kept their energy within 0.05 eV. The other four differed by 0.3 to 0.5 eV (20 to 35% of r²SCAN's mean gap), two each way, so a search can miss a lower form. In cells four times as large, relaxed again in r²SCAN at the lower cutoff and with no new search, 55 formation energies moved by 0.13 eV, and 39 levels by 0.12 (root mean squares; both about 9% of that gap). Those of charged added O, of two holes and of two trapped electrons moved by up to 0.5. At the same structures, 16 r²SCAN levels differed in VASP by 0.04 eV, and 47 formation energies by 0.08 (root mean squares; 3 and 6% of that gap). From each method's conduction edge, 27 two-electron levels of added O, and of N, F or Cl in an O's place, lay on average 0.60 eV higher in r²SCAN than in the RPA with G₀W₀'s edge, and 0.42 higher in HSE06 (20 and 14% of G₀W₀'s gap). DD-PBE0's and HISS's differed from the RPA's by 2 and 4% of it (root mean squares).", "lab_check": "No energy or level of this defect in an amorphous film was compared with a measurement, so those and their trends with composition are unchecked. In crystals, the enthalpies of making Zn₃N₂, GaN and InN from their metals' oxides and N₂, with O₂ given off, were compared with measured ones, at 298 K and with r²SCAN's harmonic modes. HSE06's were 8% too low (0.39 eV for each N; a root mean square), which misses our bar of 0.2 eV, DD-PBE0's 8%, r²SCAN's 6% and HISS's 3%. HSE06's changes between metals were off by 22% of the measured changes, within our bar of 50%. In crystalline ZnO, the (0/−1) level's depth under the conduction edge was compared with a measured optical threshold. HSE06's was 45% too shallow (0.95 eV), which misses our bar of 0.3 eV, r²SCAN's 72%, DD-PBE0's 30% and HISS's 27%, though a threshold can overstate a level's depth. There HSE06 puts most of the neutral form's hole on N, as is observed. The level's change between oxides is unchecked. HSE06's gap of amorphous InGaZnO₄ is 21% under measured ones, and DD-PBE0's and HISS's are 8 to 9% over.", "cell": {"atoms": "In24 Ga24 Zn24 O96", "side_Å": 13.98, "film's_density_g/cm³": 4.75}, "site": "cell 8, site 99 (In2Ga), an O that was chosen at random, apart from its cell's others, though its defect then led to a lower form of the cell", "that_O_in_the_perfect_film": {"its_metals_(and_how_many_O_each_has)": "Ga at 1.84 Å (4 O), In at 2.04 Å (5 O), In at 2.11 Å (6 O)", "Bader_charge_e": -1.3, "electron's_potential_energy_over_the_mean_at_O_eV": 0.07, "atoms_within_3.5_Å_of_it_xyz": "O 0.00 0.00 0.00; Ga -1.69 0.60 0.40; In 1.05 -1.00 -1.43; In 1.08 1.76 0.42; O -1.18 2.37 0.67; O 2.70 0.38 -0.65; O -2.78 0.12 -1.01; O -2.27 -0.26 1.92; O 0.84 1.53 2.50; O 0.50 2.73 -1.46; O -0.61 -2.20 -2.19; O 2.10 -2.47 -0.41; O 0.23 -1.68 2.83; Zn -1.55 -2.18 2.04; O -0.65 -3.28 0.75; Ga 0.51 0.01 3.44"}, "cell's_gap_eV": {"r²SCAN": 1.36, "HSE06": 2.52, "DD-PBE0": 4.08, "HISS": 3.37, "HSE06, relaxed": 2.56}, "calculated_static_permittivity_in_the_correction": 8.0, "charges": [{"charge": "+1", "starting_structures": "34, of which 1 shared their charge with a band, or had no bond to hold it", "it_is": "N bonded to an O", "bonds": ["O–N at 1.544 Å"], "its_anions": [{"atom": "O", "its_metals_(and_how_many_O_each_has)": "Zn at 1.98 Å (4 O), Zn at 2.01 Å (4 O), In at 2.43 Å (5 O)", "Bader_charge_e": -0.92}, {"atom": "N", "its_metals_(and_how_many_O_each_has)": "Ga at 1.96 Å (3 O), In at 2.15 Å (5 O), In at 2.15 Å (4 O)", "Bader_charge_e": -0.92}], "from_the_chosen_site_Å": 1.37, "film's_change": {"furthest_move": "O by 3.54 Å", "move_over_0.5_Å": "14 O, 4 Zn, 1 Ga and 1 In", "bonds_broken": "5 In–O, 2 Ga–O and 5 Zn–O", "bonds_made": "3 In–O, 2 Ga–O and 5 Zn–O"}, "atoms_within_3.5_Å_xyz": "O -0.09 0.23 -0.73; N 0.09 -0.23 0.73; In 1.30 -1.70 -0.25; Ga -1.71 0.05 1.47; Zn -1.47 -1.01 -1.51; In 0.84 1.55 1.68; Zn 0.94 1.71 -1.55; O -2.81 -0.48 0.04; O 0.46 2.89 -0.01; O -0.62 -2.67 -1.04; O -1.42 1.88 1.81; O 3.09 -0.64 0.32; O 1.49 -1.64 -2.38; O -2.18 0.31 -2.66; Ga -1.33 3.16 0.50", "its_own_atoms'_wavenumbers_cm⁻¹": [775, 653, 573, 489, 280, 180], "formation_energy_eV": {"r²SCAN": 5.26, "HSE06": 5.23, "DD-PBE0": 5.77, "HISS": 5.46, "HSE06, relaxed": 5.24}, "of_which_the_images'_correction_in_r²SCAN_eV": 0.19, "to_add_for_a_free_energy_eV": {"against": "1 bar of N₂ and 0.2 bar of O₂"}}, {"charge": "0", "starting_structures": "10, of which 2 shared their charge with a band, or had no bond to hold it and 1 trapped their charge on other atoms", "its_anions": [{"atom": "N", "its_metals_(and_how_many_O_each_has)": "Ga at 1.90 Å (3 O), In at 2.08 Å (4 O), In at 2.13 Å (5 O)", "Bader_charge_e": -1.12, "spin": 0.8}], "atoms_with_at_least_0.1_of_the_hole's_spin": [{"atom": "N", "its_metals_(and_how_many_O_each_has)": "Ga at 1.90 Å (3 O), In at 2.08 Å (4 O), In at 2.13 Å (5 O)", "Bader_charge_e": -1.12, "spin": 0.8, "is_the_defect's_own_atom": true}], "from_the_chosen_site_Å": 0.12, "film's_change": {"furthest_move": "O by 0.08 Å"}, "atoms_within_3.5_Å_xyz": "N 0.00 0.00 0.00; Ga -1.73 0.58 0.53; In 1.11 -1.06 -1.40; In 1.13 1.72 0.54; O -1.22 2.35 0.78; O 2.80 0.33 -0.59; O -2.81 0.10 -0.89; O 0.51 2.68 -1.36; O -2.28 -0.30 2.04; O 0.85 1.51 2.62; O -0.59 -2.27 -2.17; O 2.13 -2.51 -0.34; O 0.25 -1.69 2.90; O -0.61 -3.28 0.82; Zn -1.55 -2.22 2.13", "formation_energy_eV": {"r²SCAN": 4.71, "HSE06": 4.75, "DD-PBE0": 4.76, "HISS": 4.84, "HSE06, relaxed": 4.74}}, {"charge": "−1", "starting_structures": "34", "it_is": "a nitride ion", "its_anions": [{"atom": "N", "its_metals_(and_how_many_O_each_has)": "Ga at 1.89 Å (3 O), Zn at 1.98 Å (3 O), In at 2.06 Å (4 O), In at 2.12 Å (5 O)", "Bader_charge_e": -1.58}], "from_the_chosen_site_Å": 0.11, "film's_change": {"furthest_move": "Zn by 1.37 Å", "move_over_0.5_Å": "1 Zn and 1 O", "bonds_broken": "1 In–O and 1 Zn–O", "bonds_made": "1 Zn–O"}, "atoms_within_3.5_Å_xyz": "N 0.00 0.00 0.00; Ga -1.69 0.78 0.32; Zn -0.52 -1.41 1.29; In 1.12 -0.88 -1.48; In 1.12 1.75 0.44; O -2.09 -0.15 1.88; O -1.18 2.53 0.70; O 2.83 0.46 -0.68; O -2.89 0.21 -1.00; O 0.95 1.66 2.55; O -0.58 -2.16 -2.29; O 0.56 2.81 -1.45; O 0.64 -1.50 2.82; O 2.22 -2.37 -0.48; O -0.41 -3.22 0.69", "its_own_atoms'_wavenumbers_cm⁻¹": [763, 583, 428], "formation_energy_eV": {"r²SCAN": 4.37, "HSE06": 4.05, "DD-PBE0": 3.46, "HISS": 3.84, "HSE06, relaxed": 4.01}, "of_which_the_images'_correction_in_r²SCAN_eV": 0.15, "to_add_for_a_free_energy_eV": {"against": "1 bar of N₂ and 0.2 bar of O₂", "100 °C": -0.05}}], "between_the_charges'_forms_in_r²SCAN_Å": {"+1 and 0": 1.3, "+1 and −1": 1.4, "0 and −1": 0.2}, "levels_from_the_conduction_edge_eV": {"(+1/−1)": {"r²SCAN": -0.45, "HSE06": -0.59, "DD-PBE0": -1.16, "HISS": -0.81, "HSE06, relaxed": -0.61}, "(+1/0)": {"r²SCAN": -0.55, "HSE06": -0.48, "DD-PBE0": -1.01, "HISS": -0.63, "HSE06, relaxed": -0.5}, "(0/−1)": {"r²SCAN": -0.34, "HSE06": -0.7, "DD-PBE0": -1.31, "HISS": -1.0, "HSE06, relaxed": -0.73}}, "those_levels_over_the_valence_edge_eV": {"(+1/−1)": {"r²SCAN": 0.91, "HSE06": 1.93, "DD-PBE0": 2.92, "HISS": 2.56, "HSE06, relaxed": 1.94}, "(+1/0)": {"r²SCAN": 0.81, "HSE06": 2.04, "DD-PBE0": 3.07, "HISS": 2.74, "HSE06, relaxed": 2.06}, "(0/−1)": {"r²SCAN": 1.02, "HSE06": 1.82, "DD-PBE0": 2.77, "HISS": 2.37, "HSE06, relaxed": 1.83}}, "correlation_energy_U,_the_second_electron's_level_less_the_first's_eV": {"r²SCAN": 0.21, "HSE06": -0.21, "DD-PBE0": -0.3, "HISS": -0.37, "HSE06, relaxed": -0.23}, "stablest_of_these_charges_at_the_conduction_edge,_before_any_hop": {"r²SCAN": "−1", "HSE06": "−1", "DD-PBE0": "−1", "HISS": "−1", "HSE06, relaxed": "−1"}, "those_methods_agree_on_it": true, "notes": ["Adding this defect and undoing it lowered the cell by 0.33 eV in r²SCAN, so the search began again from the lower cell, in which the chosen O may have moved, and all values are counted from that.", "At charge +1, a lower form was kept from the search before that. Its film's change may include the difference between the two cells."], "note_on_the_runs": "A run of rough relaxations has up to four, with the time of all and the steps of the longest.", "run_times": ["rough r²SCAN relaxations of a search, in our DFT code, 70 runs (168 atoms): 73 to 4,040 s each on 4 vCPUs (AMD EPYC, Intel Xeon).", "relaxations with a learned potential, and not DFT, 4 runs (168 atoms): 4 to 7 s each on one shared H100.", "r²SCAN relaxation and single point, in our DFT code, 5 runs (168 atoms): 224 to 317 s each on 8 vCPUs (AMD EPYC, Intel Xeon).", "single points in HSE06, DD-PBE0, HISS, with the search for lower states, in our DFT code, 4 runs (168 atoms): 48 to 121 s each on one H100.", "HSE06 relaxation and single point, in our DFT code, 4 runs (168 atoms): 24 to 60 s each on one H100.", "r²SCAN force constants by finite differences, in our DFT code, 3 runs (168 atoms): 187 to 670 s each on 8 vCPUs (AMD EPYC, Intel Xeon).", "the molecule N₂ in each method, with its modes, in our DFT code (2 atoms): 230 s on 8 vCPUs (AMD EPYC).", "the molecule O₂ in each method, in our DFT code (2 atoms): 75 s on one H200.", "rough r²SCAN relaxations of a search, in our DFT code (168 atoms): 61 s on 8 vCPUs (AMD EPYC).", "single points in r²SCAN, HSE06, DD-PBE0, HISS, with the search for lower states, in our DFT code (168 atoms): 160 s on one H100.", "single points in HSE06, with the search for lower states, in our DFT code (168 atoms): 52 s on one H100."]}